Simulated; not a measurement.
{"formula": "GdMnGe", "space_group": "Pnma", "property": "magnetic ground state among collinear orders", "method": {"name": "r²SCAN", "program": "dft", "known_error": "On metals of V to Ni other than oxides and halides in our tests, it told rightly whether a magnet has a net moment or is an antiferromagnet in 82 of 96, made strong magnets' net moments 14% too large on average, and gave moments to 13 of 22 that have no magnetic order. Its competing phases and elements may have used any of our builds. Put on one zero, their energies agreed within 0.13 meV per atom in nine of ten, but about one magnetic run in fifty ended in another state."}, "notes": ["The moments are spins alone, and a site's is that within a sphere whose radius is about 0.4 of its atom's shortest bond.", "A real form can lie above another if it is made at high pressure or temperature. DFT can also misrank two forms, as r²SCAN puts rutile above anatase, and hcp Co above bcc.", "Plain r²SCAN's moments in the antiferromagnetic metals that we tested were about right where the measured ones are large, but 1 to 2 μB too high where those are about 2 μB or less. Plain r²SCAN also gives moments, small or large, to many metals that have no magnetic order.", "r²SCAN's large moments on Mn made several metals' volumes over 5% too large in our tests."], "caution": "Some of these results are doubtful; see the notes after them.", "values": {"magnetic_order": "antiferromagnetic", "kind_of_order_is_decided_in_this_method": true, "net_moment_μB_per_formula_unit": 0.0, "site_moments_μB": {"Gd": [7.25, -7.25], "Mn": [3.9, -3.9, 3.87, -3.87], "Ge": [0.03, -0.03]}, "list_of_orders": [{"order": "the ground state's order (spins opposed in all of the Mn–Mn pairs at 2.87 Å, half at 4.89 Å and none of the Gd–Gd pairs at 3.64 Å)", "energy_meV_per_magnetic_atom": -118}, {"order": "spins opposed in half of the Mn–Mn pairs at 2.87 Å, half at 4.89 Å and none of the Gd–Gd pairs at 3.64 Å", "energy_meV_per_magnetic_atom": -105}, {"order": "spins opposed in all of the Mn–Mn pairs at 2.87 Å, none at 4.89 Å and none of the Gd–Gd pairs at 3.64 Å", "energy_meV_per_magnetic_atom": -100}, {"order": "Gd opposed to Mn", "energy_meV_per_magnetic_atom": -87}, {"order": "parallel spins", "energy_meV_per_magnetic_atom": 0}]}, "structure": {"cell": {"a": 7.196, "b": 4.183, "c": 8.15}, "sites": [["Gd", "4c", 0.0194, 0.25, 0.1746], ["Mn", "4c", 0.1403, 0.25, 0.5586], ["Ge", "4c", 0.2794, 0.25, 0.8806]], "relaxed_in": "r²SCAN", "starting_structure": "a measured one from the Crystallography Open Database"}, "ground_state": {"method": "r²SCAN", "program": "dft", "energy_above_hull_meV_per_atom": 10}, "notes_on_the_results": {"notes": ["By their coarse meshes of k-points, the list's energies can be several meV off.", "The crystal lies 10 meV per atom above another structure of this formula, one built by analogy with a form of GdMnSi, in space group P4/nmm.", "Mn spins are opposed in all of the Mn–Mn pairs at 3.06 Å and in none at 4.18 Å. Gd spins are parallel out to 3.54 Å, and opposed in half of the Gd–Gd pairs at 3.80 Å and in none at 4.18 Å.", "This is the lowest state found from 54 collinear starts. The list's distances and energies, per Gd or Mn atom, are from rougher runs with fewer k-points, on the structure relaxed from parallel spins. With the two compared states relaxed and with the full k-points, this state lies 147 meV per Gd or Mn atom below parallel spins. The list leaves out further states, from −94 up.", "By our own fit to the orders' energies, the couplings compete. So a non-collinear order, which this search leaves out, may be lower.", "In its magnetic order, a distortion shifts atoms by up to 0.01 Å, which is averaged out in the structure that is given."]}}